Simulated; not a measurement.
{"conductor": "RhSi (MnP type)", "space_group": "Pnma", "grain_boundary": "asymmetric 42° boundary (5 -1 2)/(2 -1 -1)", "series": ["Asymmetric high-angle grain boundaries in RhSi (MnP type)"], "method_of_the_energies": "Plane-wave PAW DFT in our DFT code, at 0 K, without vibrations or spin–orbit coupling. The periodic cell has 260 atoms, and two boundaries about 16 Å apart, which an inversion makes alike. r²SCAN relaxed its atoms (to 0.015 eV/Å, on a coarser mesh, and without the program's test for saddles) and its third vector. The energies are single points on a mesh of 18 k-points in the whole zone, in a single layer along the normal, with a Gaussian smearing of 0.15 eV extrapolated to none, and with the search for lower electronic states on. Those in PBEsol and RPBE are on r²SCAN's structures, scaled evenly to each method's own bulk volume. The plane waves fade out smoothly around 450 eV in r²SCAN, 450 eV in PBEsol and 450 eV in RPBE. The boundary's energy is the excess over the perfect crystal, strained as each grain is, on the same k-points in the plane, so that much of their error cancels.", "method_of_the_resistance": "Landauer transmission at zero bias between two semi-infinite perfect crystals, from plane-wave PAW DFT in our DFT code, in r²SCAN, PBEsol and LAK (the meta-GGA of Lebeda, Aschebrock and Kümmel), all on one structure. The junction's potential comes from a slab of 376 atoms, with about 15 Å or more of each crystal, k-points that span 38 Å or more, a Gaussian smearing of 0.1 eV and no search for lower electronic states. Each crystal's potential comes from a bulk run of its own. The plane waves fade out smoothly around 450 eV in r²SCAN, 360 eV in PBEsol and 570 eV in LAK. The conductance per area, G, is averaged over the electrons' energies at 300 K, with the atoms at rest, and is summed over 50 inequivalent k-points in r²SCAN, on a fixed mesh of 12×8. With G₁ and G₂ the perfect crystals' ballistic conductances, the specific resistance is 1/G − (1/G₁ + 1/G₂)/2, a formula that takes the arriving electrons' directions to be randomised. 1 fΩ m² is 10⁻¹⁵ Ω m². The junction is one boundary of the periodic cell, cut midway to the next on each side, and not relaxed again. The program's second, refined self-consistent run was left out.", "structure_found_by": "Learned potentials only proposed the structures. 4 independent searches, and one more from their best, made 6,705 trials on the learned PET-MAD-XS, many with annealing, that varied the grains' slide and the boundary's number of atoms, and exchanged unlike atoms, at the crystal's own composition. The learned PET-MAD ranked the best, and another learned potential annealed the lowest again. r²SCAN relaxed 21 candidates, and this is the lowest that ended soundly, as the relaxation's mesh ranked them. No larger repeat was tried, and the search kept the boundary to a layer about 10 Å thick.", "tests": "These tests began from our usual meshes, which have a single layer of k-points along the normal. We tested one randomly drawn high-angle boundary in each of nine conductors, in r²SCAN. Grains about 1.7 times as thick changed the energy by at most 3%. Outside MoSi2, they changed the resistance by 4% in Cu and by under 2% in the rest. In six, 18 Å of each crystal in place of 11, and a finer sum over k-points, each changed the resistance by under 1%. MoSi2's changed by 7% with a longer slab and by 2% with a finer sum. Searches twice as long, from other seeds, changed the energy by at most 1.9% for eight boundaries in elemental metals and eight in compounds, but two of their resistances by 5 and 9%. For one boundary each in CoAl, RhAl, IrAl, NiSi and NiSi2, 22 Å of each crystal in place of 15 changed the resistance by at most 0.4%, though a crystal's potential had strayed by up to 0.5 eV. On 15 ordered grain boundaries in 11 conductors, 25 Å of each crystal in the slab changed the resistance by at most 0.5%. As a second code, SIESTA with TBtrans repeated 21 of our smaller general boundaries and faults in PBEsol, on the same structures and by the same formula. Of those, 9 had guests, and all were drawn at random. Our DFT code's whole resistance differed from SIESTA's by a median 0.9%, and by at most 19%.", "lab_check": "We found no usable measurement of the resistance of a boundary or fault in such a compound. On elemental metals' clean boundaries this method missed its lab check, as in earlier studies, since real polycrystals resisted up to several times as much. These energies haven't been compared with measurements.", "geometry": {"chosen": "At random, from the boundaries with unlike planes on the two sides that fit a small periodic cell, are turned by over 15° and lie over 10° from a symmetric one. It stands for a general boundary, but isn't a draw from a real film's.", "lower grain": {"plane": "(5 -1 2)", "along_x": "[0 -2 -1]"}, "upper grain": {"plane": "(2 -1 -1)", "along_x": "[-1 -1 -1]"}, "disorientation_deg": 42, "that_smallest_equivalent_rotation's_axis_from_the_boundary's_normal_deg": 89, "largest_strain_of_either_grain_in_the_plane_percent": 0.81, "r²SCAN_lattice_constants_A": [5.544, 3.09, 6.379]}, "doubts": ["Some of these results are doubtful; see the notes after them."], "energy_J_m2": {"r²SCAN": 1.16, "PBEsol": 1.15, "RPBE": 1.02}, "resistance": {"r²SCAN": {"specific_resistance_fOhm_m2": 7.7, "conductance_per_fOhm_m2": 0.08198, "perfect_crystal's_ballistic_conductance_per_fOhm_m2": {"lower grain": 0.195, "upper grain": 0.258}, "percent_of_channels_reflected": {"lower grain": 58.0, "upper grain": 68.2}, "percent_that_must_reflect_for_want_of_a_channel_at_the_same_wavevector_of_this_cell": {"lower grain": 5.0, "upper grain": 28.0}, "change_in_the_resistance_on_every_other_k_point_percent": 4.1}, "PBEsol": {"specific_resistance_fOhm_m2": 7.57, "conductance_per_fOhm_m2": 0.08316, "perfect_crystal's_ballistic_conductance_per_fOhm_m2": {"lower grain": 0.198, "upper grain": 0.258}, "percent_of_channels_reflected": {"lower grain": 58.1, "upper grain": 67.7}, "percent_that_must_reflect_for_want_of_a_channel_at_the_same_wavevector_of_this_cell": {"lower grain": 6.0, "upper grain": 28.0}, "change_in_the_resistance_on_every_other_k_point_percent": 2.3}, "LAK": {"specific_resistance_fOhm_m2": 8.27, "conductance_per_fOhm_m2": 0.07715, "perfect_crystal's_ballistic_conductance_per_fOhm_m2": {"lower grain": 0.187, "upper grain": 0.247}, "percent_of_channels_reflected": {"lower grain": 58.8, "upper grain": 68.8}, "percent_that_must_reflect_for_want_of_a_channel_at_the_same_wavevector_of_this_cell": {"lower grain": 5.0, "upper grain": 28.0}, "change_in_the_resistance_on_every_other_k_point_percent": 0.1}}, "its_range_across_methods_as_percent_of_their_mean": 9.0, "resistivity_that_one_such_boundary_across_a_line_every_10_nm_would_add_uOhm_cm": {"r²SCAN": 77.0, "PBEsol": 75.7, "LAK": 82.7}, "resistance_over_that_of_a_wall_that_scatters_every_electron_at_random": {"r²SCAN": 1.7, "PBEsol": 1.7, "LAK": 1.8}, "copper_by_the_same_methods": {"of": "the mean of six asymmetric high-angle grain boundaries", "specific_resistance_fOhm_m2": {"r²SCAN": 0.185, "PBEsol": 0.184, "LAK": 0.19}, "this_one's_over_that": {"r²SCAN": 42, "PBEsol": 41, "LAK": 44}}, "another_form_of_this_boundary": {"about": "In r²SCAN, the highest form on which one of the searches ended, as the relaxation's mesh ranked them.", "energy_J_m2": 1.3, "specific_resistance_fOhm_m2": 8.33}, "the_boundary": {"about": "In r²SCAN, against the perfect crystal with as many atoms. An atom is disturbed if its dozen or so nearest neighbours lie, as a root mean square, over 0.24 Å from their places on either side, where one of the wrong element counts as missing.", "repeat's_area_A2": 110.7, "excess_volume_A3_per_A2": 0.1, "disturbed_atoms_per_nm2": 44.2, "thickness_of_their_layer_A": 7.3, "change_in_pairs_within_2.75_A_per_nm2": {"Si–Si": -3.6, "Si–Rh": -8.1, "Rh–Rh": 0.0}, "shortest_distances_A": {"Si–Si": {"here": 2.38, "in_the_bulk": 2.66}, "Si–Rh": {"here": 2.25, "in_the_bulk": 2.41}, "Rh–Rh": {"here": 2.75, "in_the_bulk": 2.84}}, "roomiest_hole's_distance_to_its_atoms_A": {"here": 2.39, "in_the_bulk": 2.03}}, "structure": {"repeat_in_the_plane_A": [[8.9398, 0.0, 0.0], [-1.9731, 12.3873, 0.0]], "lower_crystal": {"fills_the_heights_below_A": -0.495, "vectors_A": [[-8.9398, 0.0, 0.0], [1.9731, -12.3873, 0.0], [2.181, -1.9831, 0.9907]], "atoms_A": [["Si", -3.56, 6.621, 4.017], ["Si", -0.603, 10.221, -0.054], ["Si", -1.799, 6.918, 0.774], ["Si", -2.363, 9.924, 3.189], ["Rh", -0.606, 8.733, 1.839], ["Rh", -3.556, 8.109, 2.124], ["Rh", -0.172, 7.876, -0.827], ["Rh", -3.99, 8.967, 4.789]]}, "atoms_between_A": [["Si", 4.992, 8.892, -0.173], ["Rh", 4.972, 6.486, -0.155], ["Rh", 5.933, 0.313, -0.148], ["Si", -0.57, 10.208, -0.021], ["Si", 7.537, 2.179, 0.021], ["Rh", 1.034, 12.075, 0.148], ["Rh", 1.995, 5.902, 0.155], ["Si", 1.974, 3.496, 0.173], ["Si", 7.158, 6.916, 0.792], ["Rh", 7.117, 4.526, 0.833], ["Rh", 6.183, 10.706, 0.872], ["Si", 1.612, 8.234, 0.96], ["Si", 0.814, 0.19, 1.016], ["Rh", 4.152, 3.928, 1.125], ["Rh", 3.242, 10.086, 1.168], ["Si", 4.176, 1.52, 1.189], ["Si", 0.37, 4.952, 1.749], ["Rh", 0.339, 2.54, 1.768], ["Rh", -0.552, 8.69, 1.851], ["Si", 3.773, 6.286, 1.913], ["Si", 1.06, 10.593, 2.039], ["Rh", 6.34, 1.931, 2.126], ["Rh", 5.445, 8.093, 2.155], ["Si", 4.414, 11.918, 2.199], ["Si", 2.516, 2.978, 2.677], ["Rh", 2.537, 0.567, 2.788], ["Rh", 1.593, 6.745, 2.848], ["Si", 5.893, 4.246, 2.91], ["Si", 3.251, 8.582, 3.042], ["Rh", 6.578, 12.335, 3.118], ["Rh", 7.576, 6.09, 3.168], ["Si", 6.665, 9.921, 3.212], ["Si", 4.722, 0.919, 3.739], ["Rh", 3.709, 4.816, 3.786], ["Rh", 2.841, 10.936, 3.847], ["Si", 8.12, 2.289, 3.849], ["Rh", 0.786, 4.149, 4.048], ["Si", 5.404, 6.603, 4.052], ["Rh", -0.067, 10.243, 4.128], ["Si", -0.121, 7.87, 4.239], ["Si", 5.003, 11.335, 4.756], ["Si", 1.331, 0.222, 4.812], ["Rh", 5.927, 2.713, 4.818], ["Rh", 5.032, 8.932, 4.826], ["Si", 7.51, 4.573, 5.004], ["Rh", 2.926, 2.306, 5.009], ["Rh", 2.106, 8.276, 5.168], ["Si", 2.017, 5.838, 5.324], ["Rh", 8.128, 0.822, 5.759], ["Si", 7.192, 9.304, 5.779], ["Rh", 7.18, 6.918, 5.867], ["Si", 1.724, 10.581, 5.895], ["Si", 0.8, 2.685, 5.953], ["Si", 4.257, 4.02, 5.974], ["Rh", 4.234, 6.402, 6.186], ["Rh", 5.274, 0.109, 6.259], ["Si", 3.075, 0.688, 6.561], ["Rh", 0.224, 4.945, 6.695], ["Rh", -0.444, 11.087, 6.718], ["Si", 0.526, 7.371, 6.818], ["Si", 3.879, 8.729, 6.891], ["Rh", 5.511, 10.686, 7.074], ["Si", 6.553, 1.999, 7.16], ["Rh", 6.335, 4.333, 7.189], ["Rh", 1.762, 9.179, 7.844], ["Si", 8.906, 0.057, 7.853], ["Rh", 4.258, 2.547, 7.902], ["Rh", -0.167, 2.42, 8.104], ["Si", 5.574, 7.309, 8.109], ["Rh", -1.191, 8.445, 8.121], ["Si", 7.707, 5.921, 8.271], ["Si", 3.337, 11.094, 8.282], ["Si", 4.244, 5.033, 8.29], ["Rh", 2.135, 6.221, 8.331], ["Rh", 1.261, 12.201, 8.65], ["Si", 2.105, 2.105, 8.878], ["Si", -0.347, 10.591, 9.021], ["Si", 0.836, 4.415, 9.175], ["Rh", 4.449, 9.138, 9.185], ["Si", 5.383, 11.406, 9.516], ["Si", 2.315, 7.788, 10.03], ["Rh", 0.829, 0.43, 10.061], ["Rh", 7.498, 4.055, 10.082], ["Rh", 3.042, 3.911, 10.13], ["Si", 7.584, 1.645, 10.133], ["Si", 5.289, 2.823, 10.136], ["Rh", 4.418, 6.542, 10.14], ["Rh", 5.525, 0.415, 10.146], ["Rh", -0.009, 6.595, 10.175], ["Rh", 2.04, 10.13, 10.449], ["Rh", 6.863, 10.039, 10.596], ["Si", 0.041, 8.865, 10.607], ["Si", 6.647, 6.175, 10.897], ["Si", 1.148, 12.362, 11.045], ["Si", 5.401, 8.357, 11.497], ["Si", 1.922, 2.251, 11.517], ["Rh", 0.956, 4.463, 11.961], ["Rh", 5.394, 4.451, 11.973], ["Si", 3.167, 5.502, 12.0], ["Rh", 4.6, 10.598, 12.179], ["Si", 6.794, 11.748, 12.226], ["Rh", 4.136, 1.756, 12.235], ["Rh", 8.636, 1.727, 12.275], ["Rh", 3.173, 7.933, 12.314], ["Si", 6.4, 0.608, 12.328], ["Rh", 0.084, 10.6, 12.329], ["Rh", 7.663, 7.864, 12.354], ["Si", 0.988, 6.843, 12.377], ["Si", 7.648, 3.955, 12.677], ["Si", 2.34, 10.195, 12.909], ["Si", 6.392, 6.161, 13.497], ["Si", 3.03, 0.075, 13.627], ["Si", 4.224, 3.379, 13.996], ["Rh", 6.483, 2.306, 14.015], ["Rh", 2.006, 2.306, 14.018], ["Rh", 5.556, 8.46, 14.099], ["Si", -1.178, 9.544, 14.133], ["Rh", 1.07, 8.492, 14.14], ["Rh", -0.291, 5.773, 14.179], ["Rh", 4.148, 5.777, 14.186], ["Si", 1.923, 4.674, 14.207], ["Rh", 3.292, 11.944, 14.339], ["Si", 5.505, 10.865, 14.363], ["Rh", -1.198, 11.937, 14.408], ["Si", -0.239, 1.795, 14.81], ["Si", 3.311, 8.045, 14.825], ["Si", 7.459, 4.054, 15.4], ["Si", 2.073, 10.265, 15.565], ["Rh", 6.536, 6.331, 15.968], ["Rh", 2.046, 6.353, 15.987], ["Si", -0.171, 7.396, 15.989], ["Si", 5.34, 1.246, 16.072], ["Rh", 3.132, 0.1, 16.139], ["Rh", 7.582, 0.103, 16.142], ["Rh", 0.746, 3.635, 16.148], ["Rh", 5.196, 3.638, 16.15], ["Si", 2.988, 2.492, 16.217], ["Si", 6.526, 8.73, 16.301], ["Rh", 4.309, 9.773, 16.302], ["Rh", -0.181, 9.794, 16.321]], "upper_crystal": {"fills_the_heights_above_A": 16.528, "vectors_A": [[3.4834, 6.1936, 0.0], [-5.4564, 6.1936, 0.0], [1.0365, -2.1379, 1.9676]], "atoms_A": [["Si", -0.415, 1.92, 17.467], ["Si", 4.323, 5.874, 16.79], ["Si", 3.026, 2.524, 16.266], ["Si", 0.882, 5.269, 17.991], ["Rh", 3.12, 4.189, 18.025], ["Rh", 0.788, 3.605, 16.232], ["Rh", 5.242, 3.613, 16.246], ["Rh", -1.333, 4.181, 18.011]]}}, "notes_on_the_results": {"doubts": ["Fewer than two of the independent searches ended on a form that r²SCAN puts within 0.03 J/m² of this one, so a lower one may well exist.", "In r²SCAN and PBEsol: a crystal's potential in the slab strays from its bulk's by over 0.15 eV somewhere, so the slab may be too short.", "In r²SCAN, PBEsol and LAK: a crystal has few channels. "]}, "run_times": ["r²SCAN relaxation of the bulk, in our DFT code (8 atoms): 8 s on one H100.", "r²SCAN relaxation of the two strained crystals, in our DFT code (8 atoms): 36 s on one H100.", "search for the boundary's low forms, on the learned potentials PET-MAD-XS and PET-MAD, 5 runs: 6,044 to 6,366 s each on 32 vCPUs (AMD EPYC, Intel Xeon).", "anneals by molecular dynamics, and relaxations with a learned potential, and not DFT, 3 runs (252 to 260 atoms): 497 to 785 s each on one shared H100.", "r²SCAN relaxation of a form of the boundary, in our DFT code, 21 runs (240 to 260 atoms): 148 to 633 s each on 16 vCPUs (AMD EPYC, AMD EPYC 9755, AMD EPYC 9R45, Intel Xeon, Intel Xeon 6975P-C).", "r²SCAN single points of the grains' perfect crystals, in our DFT code, 2 runs (8 atoms): 31 to 238 s each on 16 vCPUs (AMD EPYC 9755).", "r²SCAN single point of the bicrystal, in our DFT code (260 atoms): 2,929 s on 32 vCPUs (Intel Xeon).", "PBEsol relaxation of the bulk, in our DFT code (8 atoms): 14 s on one H100.", "PBEsol single point of the bicrystal, in our DFT code (260 atoms): 935 s on 32 vCPUs (AMD EPYC).", "PBEsol single points of the grains' perfect crystals, in our DFT code (8 atoms): 72 s on 16 vCPUs (Intel Xeon 6975P-C).", "RPBE relaxation of the bulk, in our DFT code (8 atoms): 15 s on one H100.", "RPBE single point of the bicrystal, in our DFT code (260 atoms): 1,612 s on 32 vCPUs (Intel Xeon).", "RPBE single points of the grains' perfect crystals, in our DFT code (8 atoms): 157 s on 16 vCPUs (Intel Xeon 6975P-C).", "r²SCAN transmission in our DFT code, 2 runs (366 to 376 atoms): 253 to 257 s each on one H100.", "PBEsol transmission in our DFT code (376 atoms): 207 s on one H100.", "LAK transmission in our DFT code (376 atoms): 380 s on one H100.", "r²SCAN single point of the bicrystal, in our DFT code (240 atoms): 84 s on one H100."]}